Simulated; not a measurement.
{"property": "core-level binding energies and their shifts (XPS)", "surface": "β-Si₃N₄(0001) with 6.0 OH and 6.0 NH per nm²", "species": "AlMe3 (trimethylaluminium), adsorbed whole. Its Al is bonded to 1 O of the surface.", "structure_from": "r²SCAN+rVV10 in our DFT code relaxed it, after a search with a learned potential. It's the lowest structure found in which the adsorbate stays whole, and its reactions, which may lead lower, weren't searched for. In that functional it lies at -1.18 eV from the clean slab and the free adsorbate.", "series": ["Core levels after adsorption of the methylaluminium chlorides on β-Si₃N₄(0001) with 6.0 OH and 6.0 NH per nm², changing the number of Cl", "Core levels after adsorption of compounds of Al on β-Si₃N₄(0001) with 6.0 OH and 6.0 NH per nm², changing the ligands", "Core levels after adsorption of the compounds MMe3 on β-Si₃N₄(0001) with 6.0 OH and 6.0 NH per nm², changing the central atom M", "Core levels after adsorption of AlMe3 on β-Si₃N₄(0001), changing how the surface is ended"], "slab": "The slab was cut from the bulk crystal, with five atomic planes. Its lowest layers are held at the bulk's places, and their cut bonds are capped with H. Its top was annealed with the learned potential PET-MAD-S 1.6, and r²SCAN+rVV10 then chose among several forms. Here its cell has 45 Si, 60 N, 45 H, 9 O, Al and 3 C in all, on 1.50 nm², which makes 0.67 of the added species per nm². The crystal's own narrow channels run straight through the slab, to its held back. Its lowest empty level lies at its back. The clean face is metastable, as a rearranged form of a slab of 150 atoms lies about 5.2 eV lower in r²SCAN+rVV10.", "definition": "A binding energy is the energy that takes one electron out of that atom's core shell, with the other electrons relaxed and the nuclei held, as in the main line of an X-ray photoelectron spectrum (XPS). It counts from the clean face's vacuum level, with the substrate's own lines held where they are on the clean face, as spectra are aligned in practice. A measured spectrum counts from the sample's Fermi level, and so lies several eV lower, so it's the distances between the lines here, the substrate's included, that compare with one. A shift is this line less the other, so that a positive one is a higher binding energy. Its initial-state part is the change in the depth of the shell's Kohn–Sham level without a hole, and its final-state part is the rest, which is negative where the hole is better screened. Satellites, multiplets and vibrations are left out.", "method": "Plane-wave PAW DFT in VASP 6.6.1, in r²SCAN, HSE06 and PBEsol, all on that one structure, with a cutoff of 450 eV, real-space projectors, Gaussian smearing of 0.05 eV, the Γ point, and the Coulomb kernel cut off across the vacuum. The PAW files are Si_GW, N_GW, H, O, Al_GW and C. Each energy is the difference of two self-consistent total energies, with and without the hole (ΔSCF). The hole is spherical and has no spin, and the rest of the core is frozen. The runs have no spin. The electron leaves the slab. Our own classical correction turns the thin slab, with a hole in every cell, into a thick solid with one hole. It treats the hole as a charge in a layered dielectric (after Komsa and Pasquarello, Phys. Rev. Lett. 110, 095505, 2013), whose permittivity is the slab's own answer to a field in r²SCAN. With a hole the bands' fillings are held, with few or no empty bands, so VASP's warnings of too few bands and of their order are expected. The energy is minimised until a step gains under 3 meV, or for at most 16 steps (twice, if those still gain over 30), in PBEsol from the ground state's orbitals, and then in each other functional from the last one's. That aims at the state which grows out of the ground state, though where the hole pulls an empty level down, electrons can drift into it. Charges are Bader's, from critic2, and count the hole's own. They're only a rough guide to a shift, since a hole makes its atom's basin swell, and the border between two atoms of one element moves easily. So a species' gain of Bader electrons overstates what the hole draws from the slab, most of all where its atom is bonded to the surface. A bond here is a distance within about 0.4 Å of the sum of two covalent radii.", "scale": "The calculation gives only differences, so each functional is made to match one measured line of each element, which no shift depends on: Al 2p3/2 at 72.7 eV from the Fermi level in aluminium (as given by Preobrajenski et al., 2021), with HSE06 made to match r²SCAN on AlCl3 gas instead; C 1s at 290.84 eV in CH4 gas (as given by Wang and Chong, 2025); O 1s at 539.9 eV in H2O gas (as given by Ozaki et al., 2016); N 1s at 405.52 eV in NH3 gas (as given by Jana and Herbert, 2023); Si 2p3/2 at 107.1 eV in SiH4 gas (our estimate from the 107.3 eV that Ozaki et al., 2016 give for Si 2p, which we take for the doublet's centre). ", "known_errors": "Our lab check was on OH, water and small molecules on oxides, half of them on TiO₂. r²SCAN missed 14 measured shifts between two lines of one element in one sample by 0.30 eV on average, or 11% of their mean size (HSE06 by 0.31 eV and PBEsol by 0.29 eV), and by 1.1 at most, and had the right sign in 14 of the 14 of 0.2 eV or more. It missed 4 distances between lines of unlike elements by 0.34 eV on average, or 0.16% (HSE06 by 0.26 eV and PBEsol by 0.53 eV), and by 0.5 at most. That met our own marks. It had no case like this one, with such a species on this sort of substrate, so these values' errors may be larger. The scale of Al is set in a metallic crystal, and carries over to other materials less well. On such scales r²SCAN's binding energies of gases were off from measurements by -0.1 to +0.1 eV for Sn, -1.2 to -0.3 eV for Ti, -1.1 to -0.3 eV for Cr, +0.3 to +0.4 eV for Fe and +0.2 to +0.9 eV for Co (at most 0.3%), and no other element was tested. A distance between such a line and another element's has that error too, and shifts between like compounds should be surer. On the molecules by which we chose the PAW files, r²SCAN's shifts differed on average from those of all-electron PySCF, whose whole core relaxes, by 0.15 eV for Al (6%; 6 molecules; 0.09 eV in the final-state part alone), 0.05 eV for C (1%; 10 molecules; 0.03 eV in the final-state part alone), 0.03 eV for O (2%; 8 molecules; 0.05 eV in the final-state part alone), 0.04 eV for N (1%; 8 molecules; 0.02 eV in the final-state part alone) and 0.18 eV for Si (7%; 6 molecules; 0.11 eV in the final-state part alone). In tests on a few insulators and semiconductors, a line moved by 0.03 eV on average and 0.16 at most with the holes twice as far apart, at the same coverage (21 holes, in PBEsol); by 0.03 eV on average and 0.10 at most with a thicker slab (9 holes, in PBEsol); by 0.01 eV on average and 0.08 at most with a finer k-mesh (15 holes, in PBEsol); by 0.03 eV on average and 0.13 at most with a cutoff of 600 eV and exact projectors (9 holes, in r²SCAN). Between our thin slabs of one compound, the distance of the substrate's own lines from each other varies by up to about 0.4 eV (0.7 in SrTiO₃). No shift of a surface species from a free molecule was checked against measurements, and such a one also has the error of the face's vacuum level. The lines are for this coverage, and include the field of the species in the other cells. In three PBEsol tests outside metals, a quarter of the coverage moved a line by 0.14 to 0.37 eV, or 14 to 27% of the species' change to the vacuum level. A line also depends on its structure: bonds 0.02 Å shorter moved one molecule's Hf 4f by 0.22 eV.", "substrate": {"about": "Its own lines are of a hole on one atom near the clean slab's middle, which is only 4 Å under its outermost atoms, moved by their initial-state shifts to the mean of that element's atoms there.", "binding_energy_eV": {"Si 2p3/2": {"r²SCAN": 107.09, "HSE06": 107.14, "PBEsol": 106.93}, "N 1s": {"r²SCAN": 402.82, "HSE06": 402.9, "PBEsol": 402.92}}, "standard_deviation_of_those_atoms'_levels_in_r²SCAN_eV": {"Si": 0.03, "N": 0.1}, "electronic_permittivity_in_the_slab's_middle_in_r²SCAN": 4.0, "change_of_the_vacuum_level_from_the_clean_face's_in_r²SCAN_eV": 0.06}, "lines": [{"line": "Al 2p3/2", "atom": "Al1", "which_is": "Al in AlMe3, bonded to 3 C, and to O of the surface", "atoms_like_it_with_itself": 1, "bond_lengths_ang": {"C": [1.96, 1.98, 1.98], "surface O": [1.96]}, "height_over_the_clean_face's_outermost_heavy_atom_ang": 1.9, "binding_energy_eV": {"r²SCAN": 77.89, "HSE06": 77.82, "PBEsol": 77.8}, "shifts": [{"from": "free AlMe3's Al bonded to 3 C", "eV": {"r²SCAN": -1.45, "HSE06": -1.48, "PBEsol": -1.51}, "initial-state_part_in_r²SCAN_eV": -0.32, "final-state_part_in_r²SCAN_eV": -1.13}], "in_r²SCAN": {"bader_charge_without_and_with_the_hole_e": [2.32, 2.43], "species'_gain_of_bader_electrons_with_the_hole": 0.13, "correction_for_the_hole's_images_already_included_eV": 2.39}}, {"line": "C 1s", "atom": "C2", "which_is": "C in AlMe3, bonded to 3 H and Al", "atoms_like_it_with_itself": 3, "bond_lengths_ang": {"H": [1.1, 1.1, 1.1], "Al": [1.98]}, "height_over_the_clean_face's_outermost_heavy_atom_ang": 2.0, "binding_energy_eV": {"r²SCAN": 288.48, "HSE06": 288.5, "PBEsol": 288.55}, "shifts": [{"from": "free AlMe3's C bonded to 3 H and Al", "eV": {"r²SCAN": -0.98, "HSE06": -0.98, "PBEsol": -0.99}, "initial-state_part_in_r²SCAN_eV": 0.03, "final-state_part_in_r²SCAN_eV": -1.01}], "in_r²SCAN": {"bader_charge_without_and_with_the_hole_e": [-0.7, -1.35], "species'_gain_of_bader_electrons_with_the_hole": 0.08, "range_of_the_like_atoms'_initial-state_shifts_from_this_one_eV": [-0.32, 0.28], "correction_for_the_hole's_images_already_included_eV": 2.41}}, {"line": "O 1s", "atom": "O3", "which_is": "surface O bonded to H and Si, and to Al of the species", "atoms_like_it_with_itself": 1, "bond_lengths_ang": {"H": [1.01], "Si": [1.66], "species Al": [1.96]}, "hydrogen_bonds": ["donated to N, 1.68 Å from the H"], "height_over_the_clean_face's_outermost_heavy_atom_ang": -0.1, "binding_energy_eV": {"r²SCAN": 538.46, "HSE06": 538.43, "PBEsol": 538.37}, "in_r²SCAN": {"bader_charge_without_and_with_the_hole_e": [-1.58, -0.95], "correction_for_the_hole's_images_already_included_eV": 2.11}}], "agreement_of_the_functionals": {"shifts_whose_sign_they_agree_on": 2, "shifts_whose_sign_they_disagree_on": 0, "their_mean_span": "0.04 eV, or 3% of the shifts' mean size"}, "clean_face's_top_atoms'_binding_energies_in_r²SCAN_eV": ["O bonded to H and Si, 0.0 Å deep: 537.84"], "structure": {"about": "In Å, with z along the outward normal. The atoms with lines are numbered, and the rest of the species and the slab's nearest atoms follow.", "cell_ang": [[13.158, 0.0, 0.0], [-6.579, 11.395, 0.0], [0.0, 0.0, 22.0]], "atoms": ["Al1 0.00 0.00 0.00", "C2 -1.13 1.62 0.12", "O3 0.31 -0.10 -1.94", "H -0.68 2.49 -0.36", "H -1.30 1.91 1.16", "H -2.13 1.46 -0.30", "C -0.96 -1.70 0.36", "H -1.98 -1.65 -0.03", "H -1.04 -1.90 1.43", "H -0.44 -2.58 -0.06", "C 1.87 0.13 0.60", "H 2.45 -0.76 0.36", "H 2.41 0.98 0.17", "H 1.93 0.25 1.69", "H 1.19 0.33 -2.23", "Si -0.31 -0.95 -3.22", "H -1.96 -3.13 -1.08", "H -2.39 3.24 -1.60", "H -1.37 1.65 -2.47", "H -0.08 -3.16 -2.59", "O -2.09 4.12 -1.84", "N 2.20 1.24 -3.20", "O -2.11 -3.63 -1.91", "N 0.24 -0.16 -4.65", "N -1.99 -1.15 -3.03", "N 0.37 -2.52 -3.25", "H 1.95 2.03 -2.59", "O -4.02 0.15 -1.88", "H 4.23 -0.70 -1.87", "N -2.03 1.58 -3.24", "H 1.86 -2.98 -1.92", "O 4.46 0.24 -1.87", "H -0.05 4.47 -2.55", "H -4.75 0.79 -1.94", "Si 1.23 1.26 -4.64", "Si -3.04 0.21 -3.18", "Si -2.65 -2.75 -3.18", "O 2.56 3.92 -1.88"]}, "run_times": ["the ground state of a slab in VASP, in PBEsol and then r²SCAN and then HSE06, with its answer to a field (163 atoms): 1,158 s on 16 vCPUs (Intel Xeon).", "a core hole of a slab in VASP, in PBEsol and then r²SCAN and then HSE06, 3 runs (163 atoms): 657 to 1,441 s each on 16 vCPUs (AMD EPYC, Intel Xeon)."]}